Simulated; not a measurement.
{"formula": "BaCaMo2O8", "space_group": "I-4m2", "property": "band gap under pressure", "method": {"name": "r²SCAN, from cells of slightly less and more volume with the shape and atoms relaxed, at 0 K", "program": "dft", "known_error": "In our tests of r²SCAN on nine mostly stiff crystals without moments, the gap's dE/d ln V was on average 1.0 eV from the measured one and its dE/dP 7 meV per GPa, though a soft crystal's error per GPa can be many times that."}, "notes": ["The remaining notes are on the crystal's structure and ground state.", "In a wide-gap oxide of Ti, V, Nb, Ta, Mo or W, the gap in r²SCAN is typically 0 to 15% below the measured edge of absorption, by our tests."], "caution": "Some of these results are doubtful; see the notes after them.", "values": {"gap_slope_with_pressure_meV_per_GPa": -15.2, "gap_slope_with_log_volume_eV": 0.94, "least_direct_gap_slope_with_log_volume_eV": 0.05, "hydrostatic_bulk_modulus_GPa": 62.1}, "structure": {"cell": {"a": 7.733, "c": 6.872}, "sites": [["Ba", "2a", 0, 0, 0], ["Ca", "2c", 0, 0.5, 0.25], ["Mo", "2b", 0, 0, 0.5], ["Mo", "2d", 0, 0.5, 0.75], ["O", "8i", 0.1852, 0, 0.6524], ["O", "8i", 0.3255, 0, 0.0848]], "relaxed_in": "r²SCAN", "starting_structure": "a calculated one from the Alexandria database"}, "ground_state": {"method": "r²SCAN", "program": "dft", "energy_above_hull_meV_per_atom": 84, "band_gap_eV": 4.26, "magnetic_order": "none"}, "notes_on_the_results": {"notes": ["With 2% less and more volume (steps of 0.02 in ln V), and the shape and atoms relaxed, the pressure changes by +1.31 and −1.17 GPa, which is a bulk modulus of 62.1 GPa. Each 1% of volume changes a by 0.38% and c by 0.23%.", "The r²SCAN gap changes by −20 meV when squeezed and by +18 meV when stretched, so dE/d ln V is 0.94 eV and dE/dP is −15.2 meV per GPa.", "The least direct gap changes by −1 meV when squeezed and by +1 meV when stretched, so its dE/d ln V is 0.05 eV and its dE/dP is −0.8 meV per GPa.", "Its elastic constants didn't settle whether the structure is mechanically stable, and these results are for it with its symmetry kept.", "A slope of under 1 eV in the volume is within the method's error, so even its sign is unsure."]}, "run_times": {"this_property": ["r²SCAN relaxation in a fixed cell, 5 runs (12 atoms, 192 k-points): from 6 s (1 step) to 13 s (4 steps) on 16 vCPUs (AMD EPYC), summing to 46 s.", "r²SCAN single point with band energies, 3 runs (12 atoms, 45 k-points, bands at 39 k-points): 10 to 15 s each on 4 vCPUs (AMD EPYC), summing to 37 s.", "Together these used 15 vCPU-minutes."]}}